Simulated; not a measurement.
{"formula": "La2Sc2O5", "space_group": "Imma", "property": "plasma frequency and Fermi velocity", "method": {"name": "r²SCAN", "program": "The DFT code and BoltzTraP2 26.3.1", "known_error": "In our tests on 28 metals, its plasma frequencies missed the measured ones by 13% in the median and were mostly too high, most of all in the magnets Fe and FeSn, at 1.7 and 2.6 times the measured."}, "notes": ["BoltzTraP2 interpolated the bands from 6482 irreducible k-points. The sums over the Fermi surface are at 300 K, without spin–orbit coupling. The plasma frequency is Drude's, unscreened. All electrons are taken to have one mean free path λ, which isn't calculated. Correlations that make electrons heavier are left out."], "caution": "Some of these results are doubtful; see the notes after them.", "structure": {"cell": {"a": 5.679, "b": 16.075, "c": 5.738}, "sites": [["La", "8h", 0, 0.1278, 0.4915], ["Sc", "4a", 0, 0, 0], ["Sc", "4e", 0, 0.25, 0.9809], ["O", "4c", 0.25, 0.25, 0.25], ["O", "8g", 0.25, 0.0313, 0.25], ["O", "8h", 0, 0.1257, 0.9067]], "relaxed_in": "r²SCAN", "starting_structure": "a calculated one from the Alexandria database"}, "values": {"plasma_frequency_eV": 0.44, "rms_fermi_velocity_1e5_m_per_s": 1.95, "resistivity_times_mean_free_path_1e-16_ohm_m2": 552, "lowest_plasma_frequency_eV": 0.08, "highest_plasma_frequency_eV": 0.54, "resistivity_times_mean_free_path_along_best_axis_1e-16_ohm_m2": 350, "resistivity_times_mean_free_path_along_worst_axis_1e-16_ohm_m2": null}, "ground_state": {"method": "r²SCAN", "program": "dft", "energy_above_hull_meV_per_atom": 88, "magnetic_order": "none"}, "notes_on_the_results": {"notes": ["The plasma frequency is 0.54 eV along a, 0.52 along c and 0.08 along b, with a root mean square of 0.44. On their own k-mesh, these sums have 0.028 states per eV and atom at the Fermi level.", "The resistivity times λ is 350 × 10⁻¹⁶ Ω m² along a, 401 along c and 13000 along b, with a harmonic mean of 552. A product of over 999 isn't given as a value, since it is only rough, and the k-mesh's noise can make it far too low.", "A plasma frequency under 0.2 eV may be mostly the k-mesh's noise.", "In this method it has few carriers, whose number rests on a slight overlap of the bands, so these figures are only rough.", "The remaining notes are on the crystal's structure and ground state.", "The ground state's bands, in r²SCAN, touch or overlap only slightly, and that functional can close a real gap."]}, "run_times": {"this_property": ["r²SCAN single point with band energies, 12 runs (18 atoms, 200 k-points): from 17 s (bands at 54 k-points) to 2.6 min (bands at 3,241 k-points) on 16 vCPUs (AMD EPYC), summing to 11 min.", "BoltzTraP2, band interpolation and Boltzmann transport, 5 runs (18 atoms, 2 bands): from 3 s (54 irreducible k-points) to 34 s (2,325 irreducible k-points) on 4 vCPUs (Intel Xeon), summing to 52 s.", "BoltzTraP2, band interpolation and Boltzmann transport (18 atoms, 2 bands, 6,482 irreducible k-points): 2.1 min on 32 vCPUs (Intel Xeon).", "Together these used 4.1 vCPU-hours."]}}